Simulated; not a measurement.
{"formula": "Na2IrTeO6", "space_group": "R3", "property": "band gap", "method": {"name": "HSE06, without phonons or spin–orbit coupling", "program": "The DFT code (and the DFT code for the ground state's spin–orbit coupling)", "known_error": "In our one test on a magnet of a 4d or 5d metal HSE06's gap was about 2 eV wider than the measured one, and in 44 magnetic insulators of 3d metals it missed by 0.7 eV on average."}, "notes": ["The least direct gap is taken within one spin.", "Whether the gap is direct is judged in the zone of the magnetic cell, which is twice as large as the crystal's primitive cell and folds its bands.", "Spin–orbit coupling, which is left out, may change this gap.", "An atomic sphere holds only a third to three quarters of a 4d or 5d ion's spin.", "The remaining notes are on the crystal's structure and ground state.", "The magnetic orders were compared without spin–orbit coupling, which is strong on Ir, and can change which is lowest.", "r²SCAN can choose the wrong magnetic order, or give one to a crystal that really has none."], "caution": "Some of these results are doubtful; see the notes after them.", "structure": {"cell": {"a": 5.28, "c": 15.754}, "sites": [["Na", "3a", 0, 0, 0], ["Na", "3a", 0, 0, 0.2809], ["Ir", "3a", 0, 0, 0.4754], ["Te", "3a", 0, 0, 0.8018], ["O", "9b", 0.0004, 0.3777, 0.0693], ["O", "9b", 0.0509, 0.7029, 0.5414]], "relaxed_in": "r²SCAN", "starting_structure": "a calculated one, made by putting other elements into a structure from the Materials Project or the Crystallography Open Database and relaxing it with the learned potential PET-OMat"}, "values": {"band_gap_eV": 1.82, "gap_type": "indirect, but nearly direct", "least_direct_gap_eV": 1.84, "band_gap_with_spin_orbit_eV": null, "sizes_of_the_largest_moments_within_atomic_spheres_μB": {"Ir": 0.49, "O": 0.12}}, "ground_state": {"method": "r²SCAN", "program": "The DFT code, and the DFT code for spin–orbit coupling, in r²SCAN's locally collinear form", "energy_above_hull_meV_per_atom": 23, "band_gap_eV": 0.53, "band_gap_with_spin_orbit_eV": 0.57, "magnetic_order": "ferromagnetic", "kind_of_order_is_decided_in_this_method": false}, "notes_on_the_results": {"notes": ["Both edges belong to the minority spin.", "HSE06 can hold up moments and open a false gap in a compound of a 4d or 5d metal that is really a metal, as many ruthenates and molybdates are.", "HSE06 with spin–orbit coupling isn't set up here for magnets. The change that the coupling makes in r²SCAN would leave a gap of 1.84 eV, but what it does to this partly filled shell there needn't hold in HSE06.", "The remaining notes are on the crystal's structure and ground state.", "The magnetic order is undecided, since an order that lay near or below parallel spins in rougher runs has no final run on this structure.", "A distortion to a lower symmetry strains the crystal by up to 0.6% and shifts atoms by up to 0.06 Å, which is averaged out in the structure that is given.", "Spin–orbit coupling takes the ground state's largest spin moment from 0.46 to 0.32 μB.", "The two runs' gaps are 0.57 eV with the coupling and 0.55 eV without it. The gap with the coupling is given as it stands, so its difference from the ground state's own gap includes the change of PAW data. With the coupling, single spins ended up to 77° from their starting order and axis, so its changes include that.", "With spin–orbit coupling, Ir's spin density can point many ways within each atom, and r²SCAN has no unique form for that. The run with it takes the locally collinear form, which follows the spin's direction at each point. The gap and Ir's spin can depend strongly on that choice, and on the code. The projected form, which is the DFT code's default and takes only the spin along one axis, tends to give narrower gaps, and the multicollinear form wider ones. None is known to be the most accurate."]}, "run_times": {"this_property": ["HSE06 single point with band energies (20 atoms, 30 k-points, bands at 7 k-points, spin-polarised): 80 s on 16 vCPUs (Intel Xeon)."]}}